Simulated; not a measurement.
{"formula": "Cd(XeF2)(BF4)2", "space_group": "P2_1/c", "property": "relaxed structure and formation energy", "method": {"name": "r²SCAN+rVV10", "program": "dft", "known_error": "On layered crystals in our tests, it missed measured formation enthalpies by 0.08 eV per atom and volumes by 1.9% on average; but in 131 F-rich crystals, r²SCAN+rVV10, mostly without a U, made every volume smaller than the measured one, by 6% on average. Its competing phases and elements may have used any of our builds. Put on one zero, their energies agreed within 0.13 meV per atom in nine of ten, but about one magnetic run in fifty ended in another state."}, "notes": ["A learned potential took the relaxation's first steps, and DFT finished it. No distortion of lower symmetry was looked for, except any that an order of spins or orbitals brings, so the crystal may be unstable against one.", "The values with spin–orbit coupling rest on a further run, with no atom moved. All the others leave it out.", "The hull is built from a list of measured and predicted phases of these elements, in the same method. Most of those were relaxed by a learned potential and then loosely by DFT, which in a few left the potential's cell as it was.", "A label such as B1 counts that element's sites, in the structure's order.", "Our list of phases has no other structure of this formula, so none was compared.", "The gap of a halide in r²SCAN+rVV10 is typically 25 to 35% too narrow, by our tests.", "With spin–orbit coupling a gap in r²SCAN+rVV10 is usually too narrow, so it needn't be nearer the real one than the gap without."], "caution": "Some of these results are doubtful; see the notes after them.", "values": {"formation_energy_eV_per_atom": -2.48, "energy_above_hull_meV_per_atom": 3, "cohesive_energy_eV_per_atom": 4.11, "band_gap_eV": 3.65, "gap_is_direct": true, "least_direct_gap_eV": 3.65, "density_g_per_cm3": 3.97, "volume_Å3_per_atom": 13.6, "magnetic_order": "none", "formation_energy_with_spin_orbit_eV_per_atom": -2.483, "band_gap_with_spin_orbit_eV": 3.53, "least_direct_gap_with_spin_orbit_eV": 3.53, "dimensions_of_bonding": 2, "is_polar": false, "nearest_neighbours_Å": {"B–F": 1.36, "Xe–F": 1.97, "Cd–F": 2.26}, "neighbours": {"Cd": "8 F at 2.26 to 2.35 Å [CdF₈ square antiprism]", "B1 and B2": "4 F at 1.36 to 1.42 Å", "Xe": "2 F at 1.97 and 2.08 Å (180° apart)", "F1, F2, F3, F4, F5, F6 and F7": "1 B at 1.39 to 1.42 Å and 1 Cd at 2.30 to 2.35 Å (B–F–Cd 127 to 153°)", "F8": "1 B at 1.36 Å", "F9": "1 Xe at 2.08 Å and 1 Cd at 2.26 Å (Xe–F–Cd 131°)", "F10": "1 Xe at 1.97 Å"}, "lowest_mixture_of_other_formulas": [{"formula": "Cd(BF4)2", "space_group": "Pbca", "share_of_atoms": 0.786, "formation_energy_eV_per_atom": -2.97, "structure_is_from": "the Materials Project"}, {"formula": "XeF2", "space_group": "I4/mmm", "share_of_atoms": 0.214, "formation_energy_eV_per_atom": -0.699, "structure_is_from": "the Materials Project"}], "energy_above_that_mixture_meV_per_atom": 3}, "structure": {"cell": {"a": 10.478, "b": 9.035, "c": 8.573, "beta": 110.16}, "sites": [["Cd", "4e", 0.1375, 0.0358, 0.3445], ["B", "4e", 0.0776, 0.7209, 0.5233], ["B", "4e", 0.2102, 0.0996, 0.7865], ["Xe", "4e", 0.4517, 0.7083, 0.8484], ["F", "4e", 0.0334, 0.6701, 0.1106], ["F", "4e", 0.0353, 0.1534, 0.0915], ["F", "4e", 0.0725, 0.0817, 0.7714], ["F", "4e", 0.1567, 0.6154, 0.6339], ["F", "4e", 0.1586, 0.7087, 0.9455], ["F", "4e", 0.2208, 0.0916, 0.626], ["F", "4e", 0.2503, 0.244, 0.8508], ["F", "4e", 0.2915, 0.5037, 0.3887], ["F", "4e", 0.3582, 0.5324, 0.922], ["F", "4e", 0.4604, 0.1252, 0.2226]], "relaxed_in": "r²SCAN+rVV10", "before_relaxation": {"source": "a measured one from the Crystallography Open Database", "space_group": "P2_1/c", "cell": {"a": 10.718, "b": 9.079, "c": 8.785, "beta": 110.82}, "sites": [["Cd", "4e", 0.1386, 0.0362, 0.3469], ["B", "4e", 0.0739, 0.7198, 0.5262], ["B", "4e", 0.2096, 0.099, 0.7787], ["Xe", "4e", 0.4477, 0.7029, 0.846], ["F", "4e", 0.017, 0.6803, 0.1019], ["F", "4e", 0.0248, 0.1449, 0.0948], ["F", "4e", 0.074, 0.0766, 0.7532], ["F", "4e", 0.1524, 0.6199, 0.6418], ["F", "4e", 0.1566, 0.7026, 0.9618], ["F", "4e", 0.2257, 0.0916, 0.6253], ["F", "4e", 0.2437, 0.2426, 0.8423], ["F", "4e", 0.2883, 0.5019, 0.3814], ["F", "4e", 0.3537, 0.5321, 0.9176], ["F", "4e", 0.4658, 0.1369, 0.225]]}}, "measured": ["Measured at 200 K: a = 10.718 Å, b = 9.079 Å, c = 8.785 Å and β = 110.82° (Inorganic Chemistry, 2005; COD 4308739). The relaxed volume is 4.7% smaller. In the measured cell, the relaxed fractional coordinates put every atom within 0.19 Å of its measured place."], "notes_on_the_results": {"notes": ["Through its 8 F, Cd shares corners with 7 B. Through its 4 F, B1 shares corners with 4 Cd. Through its 4 F, B2 shares corners with 3 Cd. That count leaves out Xe.", "The strongest bonds, judged by their lengths, form layers, and the shortest contact between those is F–F at 2.71 Å.", "The formation energy is relative to hcp Cd, α-rhombohedral B, Xe atoms and F₂ molecules.", "The relaxed crystal is itself among the listed phases, one from the Materials Project, and the Materials Project or the COD lists a sample in its space group.", "No moments survive from a start with parallel spins.", "The band gap is direct, at Γ. The valence bands are as high at the zone-boundary point k = (0.5, 0, 0), to within 0.01 eV. Here k is in the reciprocal axes of the conventional cell.", "Its band edges weren't searched for again with spin–orbit coupling, so its gap with that may be too wide."]}, "run_times": {"relaxation_and_ground_state": ["The learned potential PET-MAD, first guess at the structure, which DFT may not use (56 atoms): 26 s on 4 vCPUs (AMD EPYC).", "r²SCAN+rVV10 single point, 2 runs (56 atoms): 10 s (12 k-points) and 18 s (18 k-points, spin-polarised) on 16 vCPUs (AMD EPYC).", "r²SCAN+rVV10 relaxation, 2 runs (56 atoms): 27 s (48 k-points, 2 steps) and 52 s (18 k-points, 9 steps) on 16 vCPUs (AMD EPYC).", "r²SCAN+rVV10 single point with band energies, 2 runs (56 atoms, 18 k-points): 16 s (bands at 20 k-points) and 58 s (bands at 63 k-points) on 16 vCPUs (AMD EPYC).", "r²SCAN+rVV10+SOC single point with band energies (56 atoms, 12 k-points, bands at 14 k-points): 51 s on 16 vCPUs (AMD EPYC).", "Together these used 64 vCPU-minutes."]}}